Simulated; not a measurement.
{"formula": "AlTaO4", "space_group": "C2/m", "property": "point defect", "of": {"defect": "Co on Ta's site"}, "method": {"name": "HSE06 supercell at one k-point, with the atoms held where r²SCAN left them after a search in PBEsol, and corrected for its size", "program": "VASP 6.6.1, with our DFT code for the band gap and the permittivities, and pydefect 0.10.1 for the correction", "known_error": "Twelve levels of V to Ni in five semiconductors, none an oxide or halide, lay 0.2 eV too near the valence band on average and up to 0.75."}, "notes": ["Charges from +2 to −4 were calculated, in a supercell of 96 atoms whose images lie 9.9 Å apart. There, at one mean-value k-point, away from Γ, VASP relaxed 34 defect structures with PBEsol, and then, with r²SCAN, the best at each charge that the defect held. A relaxation stops, often at its first step in the second functional, once it is predicted to gain under 4 meV more in the first or 8 meV in the second, and that gain is counted. One that runs out of steps may have up to 50 meV left. The size correction (after Kumagai and Oba) uses a static permittivity of 9.0 to 13.3 by axis.", "VASP then ran HSE06 on six of the defect's structures and on the perfect cell, with the atoms held. Those are the states that were stable in r²SCAN or might become so, and the hybrid hasn't tested any other charge. The valence-band top is the perfect cell's highest level, moved by r²SCAN's step from its k-point to the true top, and the gap of 5.7 eV is HSE06's by our DFT code. These values leave out spin–orbit coupling, which hardly changes the ground state's gap.", "The remaining notes are on the crystal's structure and ground state.", "A real form can lie above another if it is made at high pressure or temperature. DFT can also misrank two forms, as r²SCAN puts rutile above anatase, and hcp Co above bcc.", "In a wide-gap oxide of Ti, V, Nb, Ta, Mo or W, the gap in r²SCAN is typically 0 to 15% below the measured edge of absorption, by our tests."], "caution": "Some of these results are doubtful; see the notes after them.", "structure": {"cell": {"a": 12.131, "b": 3.779, "c": 6.457, "beta": 107.69}, "sites": [["Al", "4i", 0.2009, 0, 0.3208], ["Ta", "4i", 0.1057, 0, 0.7334], ["O", "4i", 0.0576, 0, 0.3646], ["O", "4i", 0.1413, 0, 0.026], ["O", "4i", 0.2623, 0, 0.642], ["O", "4i", 0.3585, 0, 0.2974]], "relaxed_in": "r²SCAN", "starting_structure": "a measured one from the Crystallography Open Database"}, "values": {"stable_charges": null, "transition_levels": null}, "ground_state": {"method": "r²SCAN", "program": "our DFT code", "energy_above_hull_meV_per_atom": 7, "magnetic_order": "none"}, "notes_on_the_results": {"notes": ["Its levels in HSE06 aren't settled, since not every run finished soundly.", "Counting from the valence-band top, the study from r²SCAN's energies, in the same gap, has (+2/+1) at 0.54 eV; (+1/0) at 1.21 eV; (0/−1) at 1.66 eV; (−1/−2) at 2.93 eV; (−2/−3) at 5.16 eV.", "These further numbers aren't settled. By HSE06's own states, at +1, 0, −1, −2 and −3, (+1/0) lies 0.93 eV above the valence-band top, (0/−1) lies 1.09 eV above the valence-band top, (−1/−2) lies 2.33 eV above the valence-band top and (−2/−3) lies 0.87 eV below the conduction-band bottom.", "The remaining notes are on the crystal's structure and ground state.", "The crystal lies 7 meV per atom above another structure of this formula, a measured one (COD 9004254) in space group Pbcn."]}, "run_times": {"this_property": ["Our DFT code, r²SCAN single point (12 atoms, 72 k-points): 5 s on 4 vCPUs (Intel Xeon Platinum 8375C).", "Our DFT code, HSE06 single point with band energies (12 atoms, 36 k-points, bands at 7 k-points): 35 s on 16 vCPUs (AMD EPYC).", "Our DFT code, r²SCAN single point with band energies (12 atoms, 128 k-points, bands at 4 k-points): 8 s on 4 vCPUs (AMD EPYC).", "Our DFT code, r²SCAN DFPT Γ-point phonons, permittivity and Born charges with their ground state (12 atoms, 72 k-points, further k-points of its own for the field's response): 15 s on 16 vCPUs (AMD EPYC).", "pydefect, finite-size charge corrections, 40 runs: 2 to 4 s each on 4 vCPUs (AMD EPYC), summing to 98 s.", "Its runs, timed or not, include those on the perfect crystal, and the semilocal search for the defect's structures."]}}